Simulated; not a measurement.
{"formula": "YAlO3", "space_group": "Pnma", "property": "barrier to an ion's migration", "of": {"ion": "Y", "charge": 3, "mechanism": "vacancy", "path": "the easiest that leads in all three directions"}, "method": {"name": "r²SCAN in a supercell, on paths from nudged elastic bands in the learned potential PET-MAD", "program": "The DFT code, with UPET 0.3.1 and ASE 3.30 for the paths"}, "notes": ["The barrier is the least energy, above the lowest form of one isolated vacancy, at which the hops that were found join into one network in three directions. The energy to make the vacancy, its binding to other defects, and zero-point motion are left out.", "The supercell has 80 atoms and repeats every 10.4 Å, with the crystal's lattice held. The vacancy is made by removing Y³⁺, against a uniform background charge, so no polaron goes with it. A real vacancy may take a lower charge than that.", "The potential's own values and the size corrections come from structures that the learned potential PET-MAD relaxed and DFT didn't. The potential was trained on r²SCAN, and has no notion of charge.", "Each energy has its own size correction, for the strain between the defect and its periodic copies, which the potential finds in a cell of 320 atoms. By a sum over point charges, the charge's interaction with its copies makes the barrier too high by about 2.0 eV divided by the static permittivity, which wasn't calculated.", "The limiting hop is that of DFT's path, and needn't be the one that sets the potential's own barrier.", "Fixed settings of the search for hops, unless a run says otherwise: BFGS relaxes the defect's forms to 0.015 eV/Å or for 150 steps, whichever comes first. A band starts with 5 to 9 images between its ends, and has springs of 1 eV/Å² and the improved tangent. FIRE moves it to 0.3 eV/Å or for 25 steps, and then, with its top image climbing and looser limits for the others, to 0.04 eV/Å or for 80 steps. A band that passes a resting place is split there. A top image that hasn't settled is then moved on its own, by BFGS. A hop is given up if its ends relax to other places, if over 0.12 eV/Å is left on its top image, or if an atom jumps over 2.2 Å between images. In a larger cell BFGS relaxes each form and saddle to 0.01 eV/Å or for 110 steps, with a saddle kept from moving along its band. Any band still running 120 minutes into the search is stopped, and so is any relaxation at 180 minutes.", "Fixed settings of DFT's correction of a hop: it takes up to 10 quasi-Newton steps, which start from the potential's force constants and move no atom over 0.2 Å. They end once the next is predicted to change the energy by under 0.02 eV, or 0.06 after the last that is allowed, and that change is added. A saddle whose first forces reach 0.15 eV/Å (rms) is also tested by a step off it, if any step is left.", "The remaining notes are on the crystal's structure and ground state.", "The gap in r²SCAN is typically 20 to 30% too narrow, by our tests."], "caution": "Some of these results are doubtful; see the notes after them.", "structure": {"cell": {"a": 5.326, "b": 7.378, "c": 5.18}, "sites": [["Y", "4c", 0.0528, 0.25, 0.4879], ["Al", "4a", 0, 0, 0], ["O", "4c", 0.4783, 0.25, 0.584], ["O", "8d", 0.2066, 0.5443, 0.7063]], "relaxed_in": "r²SCAN", "starting_structure": "a calculated one from the Materials Project"}, "values": {"barrier_in_all_three_directions_eV": 4.15, "hops_calculated_in_DFT": [{"between": "two Y sites", "length_Å": 3.73, "saddle_above_the_lowest_form_eV": 4.12}, {"between": "two Y sites", "length_Å": 3.8, "direction": "along ⟨101⟩", "saddle_above_the_lowest_form_eV": 4.15}], "neighbours_of_the_moving_ion": {"at_the_limiting_saddle": "4 O at 2.06 to 2.17 Å and 4 Al at 2.82 Å", "nearest_other_atom_there": "O at 2.88 Å", "nearest_O_there_had_they_not_moved": "1.54 to 2.18 Å", "nearest_O_when_it_is_on_its_lattice_site": "8 at 2.25 to 2.58 Å"}, "size_correction_in_the_barrier_eV": -0.1, "by_the_learned_potential_alone": {"barrier_in_all_three_directions_eV": 4.23, "energies_along_the_limiting_hop_without_size_correction_eV": [0.0, 0.66, 2.74, 4.28, 3.24, 1.78, 0.88, 0.35, 0.0], "limiting_hop_bows_by_Å": 0.3}}, "ground_state": {"method": "r²SCAN", "program": "dft", "energy_above_hull_meV_per_atom": 0, "magnetic_order": "none"}, "notes_on_the_results": {"notes": ["On the potential's vacancy and saddle, r²SCAN found forces of 0.16 eV/Å (rms). Relaxing them in r²SCAN moved atoms by up to 0.06 Å. That took 1 step for the vacancy and 1 step for the saddle.", "The easiest path, which crosses the crystal along b, takes 4.12 eV, by a calculation that rests partly on structures which only the potential relaxed.", "The potential's own barrier is rough, as any over 3 eV is, since a potential learns few cells that are so squeezed.", "In the supercell the potential has 4.28 eV for the saddle that limits its own easiest path, and on the same structures, with no atom moved, a second potential, PET-OMat, has 4.08 eV.", "The search follows a limited number of forms and hops, and can miss a lower path. Of 6 candidate hops, 3 were followed to a saddle."]}, "run_times": {"this_property": ["The learned potential PET-MAD, relaxations and nudged elastic bands for a vacancy's hops (79 atoms, at least 3 paths, minima and saddles relaxed again with 319 atoms): 12 min on 16 vCPUs (AMD EPYC).", "The learned potential PET-MAD, finite-difference Hessian to precondition DFT's steps, 3 runs (79 atoms): 52 to 53 s each on 4 vCPUs (Intel Xeon), summing to 2.6 min.", "r²SCAN single point, 6 runs (79 atoms, 1 k-point, charged cell): 13 to 20 s each on 4 vCPUs (AMD EPYC), summing to 98 s.", "Together these used 3.6 vCPU-hours."]}}